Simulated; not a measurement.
{"material": "PbHf₀.₅Ge₀.₅O₃/YScO₃ on PbHf₀.₅Ge₀.₅O₃(001)", "family": "junctions of perovskite oxides", "design": {"substrate": "PbHf0.5Ge0.5O3", "face": "001", "first": "PbHf0.5Ge0.5O3", "second": "YScO3"}, "junction": "PbHf₀.₅Ge₀.₅O₃/YScO₃ on PbHf₀.₅Ge₀.₅O₃(001)", "structure": "perovskite", "substrate": "PbHf₀.₅Ge₀.₅O₃", "face": "(001)", "method": {"program": "dft", "version": "0.2.0 for most permittivities and relaxations of superlattices", "settings": "PAW at 520 eV. Each layer is relaxed in r²SCAN as a strained bulk crystal. Its band edges are those of a dielectric-dependent hybrid, which is PBE0 with its share of exact exchange set once to the inverse of the layer's electronic permittivity in r²SCAN. r²SCAN adds the shifts from a finer k-mesh and from spin–orbit coupling. The potentials at the atoms of an r²SCAN superlattice line up the two layers, whose middles are held while the interfaces relax, and the barriers are the mean of its two interfaces'."}, "check_against_measurements": {"summary": "The barrier for holes was compared with five measured junctions (Schafranek et al., 2011; Treske et al., 2015; Baniecki et al., 2017; Kim et al., 2019; Hoffmann et al., 2026), which are too few for a verdict. Two of the five are photoemission values that their authors think 0.3 and 0.4 eV too small, and two more junctions were left out since laboratories disagree. Its mean error was 0.58 eV in a value, more than the measured values' mean size of 0.34 eV, and 0.43 eV in a change between two junctions, which beats predicting no change (0.73 eV) only through one of the five. Two barriers calculated as 1.1 eV were measured as 0.16 and 0.30 eV, and one calculated as −0.54 eV as 0.15 eV. HSE06, which hadn't been chosen beforehand, did better on the same five, with 0.37 eV in a value and 0.16 eV in a change. The barrier for electrons did worse than predicting no change, with a mean error of 1.2 eV on six junctions, whose values were derived from valence offsets and gaps, or from tunnelling fits that their authors call underestimates (Kim et al., 2017 and 2019; Cho et al., 2021). Alloys and the gaps are unchecked.", "properties": {"barrier for holes": {"bar": "missed, with too few cases, an error in a change of 0.43 eV, against a bar of 0.35 and 0.73 for predicting no change, and an error in a value of 0.58 eV, against a bar of 0.17", "least_change_taken_as_resolved": "0.75 eV"}}, "failed": {"barrier for electrons": "an error in a change of 0.83 eV, against a bar of 0.13 and 0.27 for predicting no change"}}, "warnings": "An alloy is one small ordered cell, the interfaces are undoped, and the atoms don't vibrate. Whether a layer could be grown, or would relax its strain, separate or take another structure, is untested. Each bulk layer keeps a centre of inversion, so a ferroelectric is calculated unpolarised. The superlattice's free planes can polarise. In five junctions with a titanate, barring their moves in the plane changed the r²SCAN line-up by up to 0.05 eV. Relaxed in the DFT code's r²SCAN, eleven alloys' lattice constants lay from 0.1% below to 0.8% above the interpolated ones, so an alloy's strains can be out by that much. Two B cations in equal amounts are in rock-salt order, whose gap may be far from a random alloy's. The layers share an AO plane at one interface and a BO₂ plane at the other, and the barriers are the mean of the two. Those planes leave no charge even where the cations' valences differ, so any electron gas is left out.", "definitions": "The barrier for electrons is the second layer's conduction edge less the first's, and that for holes is the first's valence edge less the second's. Of the four methods, the last is the result, and the only one that the check against measurements speaks of. The substrate only sets the lattice in the plane. Strain is positive under tension, against a lattice that in an alloy is interpolated linearly between calculated ones.", "barriers_from_the_first_layer_into_the_second_eV": {"r²SCAN": {"electrons": 1.528, "holes": 0.157}, "HSE06": {"electrons": 1.978, "holes": 0.377}, "dielectric-dependent hybrid": {"electrons": 2.128, "holes": 0.657}, "that hybrid with spin–orbit coupling": {"electrons": 2.531, "holes": 0.644}}, "calculated_alignment": "straddling (type I)", "layers": [{"material": "PbHf₀.₅Ge₀.₅O₃", "is_an_ordered_model_of_an_alloy": true, "strains_along_the_cell_vectors_in_the_plane_percent": [0.0, 0.0], "principal_strains_in_the_plane_percent": [0.0, 0.0], "strain_along_the_growth_percent": -0.24, "mean_bonds_A": {"Hf–O": 2.075, "Ge–O": 1.905}, "mean_B_O_B_angles_degrees": {"in the plane": 173.9, "across the plane": 171.8}, "electronic_permittivity_r2scan": 5.84, "share_of_exact_exchange": 0.171, "orbitals_of_the_edges_r2scan": {"valence": {"O 2p": 0.751, "Pb 6s": 0.244}, "conduction": {"O 2s": 0.158, "O 2p": 0.039, "Hf 5d": 0.018, "Pb 6p": 0.777}}, "gap_eV": {"r²SCAN": 3.119, "HSE06": 3.692, "dielectric-dependent hybrid": 3.813, "that hybrid with spin–orbit coupling": 3.421}, "structure_before_relaxing_A": {"symbols": ["O", "O", "O", "O", "O", "O", "O", "O", "O", "O", "O", "O", "Hf", "Ge", "Ge", "Hf", "Pb", "Pb", "Pb", "Pb"], "cell": [[5.622, 0.0, 0.0], [0.0, 5.622, 0.0], [0.0, 0.0, 7.951]], "positions": [[1.26495, 1.54605, -0.198768], [4.07595, 1.26495, 0.198768], [1.54605, 4.35705, -0.198768], [4.35705, 4.07595, 0.198768], [0.28111, 0.0, 1.98775], [2.52989, 2.811, 1.98775], [1.26495, 1.54605, 4.174268], [4.07595, 1.26495, 3.776732], [1.54605, 4.35705, 4.174268], [4.35705, 4.07595, 3.776732], [-0.28111, 0.0, 5.96325], [3.09211, 2.811, 5.96325], [0.0, 0.0, 0.0], [2.811, 2.811, 0.0], [0.0, 0.0, 3.9755], [2.811, 2.811, 3.9755], [2.811, 0.0, 1.98775], [0.0, 2.811, 1.98775], [2.811, 0.0, 5.96325], [0.0, 2.811, 5.96325]]}, "structure_after_relaxing_A": {"symbols": ["O", "O", "O", "O", "O", "O", "O", "O", "O", "O", "O", "O", "Hf", "Ge", "Ge", "Hf", "Pb", "Pb", "Pb", "Pb"], "cell": [[5.622, 0.0, 0.0], [0.0, 5.622, 0.0], [-0.008929, 0.0, 7.932253]], "positions": [[1.456546, 1.465529, 7.826549], [4.153424, 1.462436, 0.10561], [1.459648, 4.159564, 7.826642], [4.156525, 4.156471, 0.105704], [0.139585, 6.8e-05, 2.068798], [2.666951, 2.811068, 1.897328], [1.337959, 1.348564, 4.071737], [4.272011, 1.345471, 3.860423], [1.341061, 4.276529, 4.07183], [4.275112, 4.273436, 3.860516], [5.473487, -6.8e-05, 5.863455], [2.946121, 2.810932, 6.034924], [0.0, -0.0, 0.0], [2.811, 2.811, -0.0], [-0.004464, -0.0, 3.966126], [2.806536, 2.811, 3.966126], [2.818924, -0.000335, 1.980226], [-0.012389, 2.810665, 1.9859], [2.794147, 0.000335, 5.952027], [0.00346, 2.811335, 5.946352]]}}, {"material": "YScO₃", "is_an_ordered_model_of_an_alloy": false, "strains_along_the_cell_vectors_in_the_plane_percent": [0.86, 0.86], "principal_strains_in_the_plane_percent": [0.86, 0.86], "strain_along_the_growth_percent": -0.51, "mean_bonds_A": {"Sc–O": 2.107}, "mean_B_O_B_angles_degrees": {"in the plane": 141.8, "across the plane": 136.1}, "electronic_permittivity_r2scan": 4.36, "share_of_exact_exchange": 0.23, "orbitals_of_the_edges_r2scan": {"valence": {"O 2p": 0.987, "Y 4d": 0.008}, "conduction": {"O 2p": 0.058, "Sc 3d": 0.821, "Y 4d": 0.121}}, "gap_eV": {"r²SCAN": 4.803, "HSE06": 6.047, "dielectric-dependent hybrid": 6.598, "that hybrid with spin–orbit coupling": 6.596}, "structure_before_relaxing_A": {"symbols": ["O", "O", "O", "O", "O", "O", "O", "O", "O", "O", "O", "O", "Sc", "Sc", "Sc", "Sc", "Y", "Y", "Y", "Y"], "cell": [[5.622, 0.0, 0.0], [0.0, 5.622, 0.0], [0.0, 0.0, 7.842548]], "positions": [[1.26495, 1.54605, -0.196059], [4.07595, 1.26495, 0.196059], [1.54605, 4.35705, -0.196059], [4.35705, 4.07595, 0.196059], [0.281106, 0.0, 1.960637], [2.529894, 2.811, 1.960637], [1.26495, 1.54605, 4.117334], [4.07595, 1.26495, 3.725215], [1.54605, 4.35705, 4.117334], [4.35705, 4.07595, 3.725215], [-0.281106, 0.0, 5.881911], [3.092106, 2.811, 5.881911], [0.0, 0.0, 0.0], [2.811, 2.811, 0.0], [0.0, 0.0, 3.921274], [2.811, 2.811, 3.921274], [2.811, 0.0, 1.960637], [0.0, 2.811, 1.960637], [2.811, 0.0, 5.881911], [0.0, 2.811, 5.881911]]}, "structure_after_relaxing_A": {"symbols": ["O", "O", "O", "O", "O", "O", "O", "O", "O", "O", "O", "O", "Sc", "Sc", "Sc", "Sc", "Y", "Y", "Y", "Y"], "cell": [[5.622, 0.0, 0.0], [0.0, 5.622, 0.0], [0.0, 0.0, 7.842579]], "positions": [[1.086836, 1.730106, 7.326071], [3.897836, 1.080894, 0.516508], [1.724164, 4.541106, 7.326071], [4.535164, 3.891894, 0.516508], [0.723029, 0.320268, 1.960645], [2.087971, 3.131268, 1.960645], [1.086836, 1.730106, 4.437797], [3.897836, 1.080894, 3.404782], [1.724164, 4.541106, 4.437797], [4.535164, 3.891894, 3.404782], [4.898971, -0.320268, 5.881934], [3.534029, 2.490732, 5.881934], [-0.0, -0.0, -0.0], [2.811, 2.811, -0.0], [0.0, -0.0, 3.921289], [2.811, 2.811, 3.921289], [2.887813, -0.312263, 1.960645], [-0.076813, 2.498737, 1.960645], [2.734187, 0.312263, 5.881934], [0.076813, 3.123263, 5.881934]]}}], "superlattice": {"thicknesses_A": {"PbHf₀.₅Ge₀.₅O₃": 21.8, "YScO₃": 25.5}, "atoms_held": [1, 3, 6, 8, 11, 14, 17, 20, 23, 26, 29, 31, 34, 36, 39, 42, 45, 48, 51, 53, 56, 59, 63, 66, 70, 73, 76, 79, 82, 85, 89, 92, 95, 98, 102, 105, 108, 111, 115, 118], "structure_before_relaxing_A": {"symbols": ["O", "O", "O", "O", "O", "O", "O", "O", "O", "O", "O", "O", "O", "O", "O", "O", "O", "O", "O", "O", "O", "O", "O", "O", "O", "O", "O", "O", "O", "O", "O", "O", "O", "Hf", "Hf", "Hf", "Ge", "Ge", "Ge", "Ge", "Ge", "Hf", "Hf", "Hf", "Pb", "Pb", "Pb", "Pb", "Pb", "Pb", "Pb", "Pb", "Pb", "Pb", "Pb", "O", "O", "O", "O", "O", "O", "O", "O", "O", "O", "O", "O", "O", "O", "O", "O", "O", "O", "O", "O", "O", "O", "O", "O", "O", "O", "O", "O", "O", "O", "O", "O", "O", "O", "O", "O", "O", "O", "O", "Sc", "Sc", "Sc", "Sc", "Sc", "Sc", "Sc", "Sc", "Sc", "Sc", "Sc", "Sc", "Sc", "Y", "Y", "Y", "Y", "Y", "Y", "Y", "Y", "Y", "Y", "Y", "Y", "Y"], "cell": [[5.622, 0.0, 0.0], [0.0, 5.622, 0.0], [-0.024555, 0.0, 47.302077]], "positions": [[1.44092, 1.465529, 47.196374], [1.456546, 1.465529, 7.826549], [1.447617, 1.465529, 15.758802], [4.144495, 1.462436, 8.037863], [4.135566, 1.462436, 15.970116], [1.444022, 4.159564, 47.196467], [1.459648, 4.159564, 7.826642], [1.450719, 4.159564, 15.758895], [4.147596, 4.156471, 8.037957], [4.138667, 4.156471, 15.97021], [0.139585, 6.8e-05, 2.068798], [0.130656, 6.8e-05, 10.001051], [0.121727, 6.8e-05, 17.933304], [2.666951, 2.811068, 1.897328], [2.658022, 2.811068, 9.829581], [2.649093, 2.811068, 17.761834], [1.337959, 1.348564, 4.071737], [1.32903, 1.348564, 12.00399], [1.320101, 1.348564, 19.936243], [4.272011, 1.345471, 3.860423], [4.263082, 1.345471, 11.792676], [4.254153, 1.345471, 19.724929], [1.341061, 4.276529, 4.07183], [1.332132, 4.276529, 12.004083], [1.323203, 4.276529, 19.936336], [4.275112, 4.273436, 3.860516], [4.266183, 4.273436, 11.792769], [4.257254, 4.273436, 19.725022], [5.473487, 5.621932, 5.863455], [5.464558, 5.621932, 13.795708], [2.946121, 2.810932, 6.034924], [2.937192, 2.810932, 13.967177], [2.928263, 2.810932, 21.89943], [-0.0, -0.0, 0.0], [5.613071, -0.0, 7.932253], [5.604142, -0.0, 15.864506], [2.802071, 2.811, 7.932253], [2.793142, 2.811, 15.864506], [5.617536, -0.0, 3.966126], [5.608607, -0.0, 11.898379], [5.599678, -0.0, 19.830632], [2.806536, 2.811, 3.966126], [2.797607, 2.811, 11.898379], [2.788678, 2.811, 19.830632], [2.818924, 5.621665, 1.980226], [2.809995, 5.621665, 9.912479], [2.801066, 5.621665, 17.844732], [5.609611, 2.810665, 1.9859], [5.600682, 2.810665, 9.918153], [5.591753, 2.810665, 17.850406], [2.794147, 0.000335, 5.952027], [2.785218, 0.000335, 13.88428], [0.00346, 2.811335, 5.946352], [-0.005469, 2.811335, 13.878605], [5.607602, 2.811335, 21.810858], [1.062281, 1.730106, 23.257833], [1.062281, 1.730106, 31.100412], [1.062281, 1.730106, 38.942991], [3.873281, 1.080894, 24.290849], [3.873281, 1.080894, 32.133428], [3.873281, 1.080894, 39.976007], [3.897836, 1.080894, 0.516508], [1.699609, 4.541106, 23.257833], [1.699609, 4.541106, 31.100412], [1.699609, 4.541106, 38.942991], [4.510609, 3.891894, 24.290849], [4.510609, 3.891894, 32.133428], [4.510609, 3.891894, 39.976007], [4.535164, 3.891894, 0.516508], [0.698474, 0.320268, 25.734986], [0.698474, 0.320268, 33.577565], [0.698474, 0.320268, 41.420144], [2.063416, 3.131268, 25.734986], [2.063416, 3.131268, 33.577565], [2.063416, 3.131268, 41.420144], [1.062281, 1.730106, 28.212138], [1.062281, 1.730106, 36.054717], [1.062281, 1.730106, 43.897296], [3.873281, 1.080894, 27.179123], [3.873281, 1.080894, 35.021702], [3.873281, 1.080894, 42.864281], [1.699609, 4.541106, 28.212138], [1.699609, 4.541106, 36.054717], [1.699609, 4.541106, 43.897296], [4.510609, 3.891894, 27.179123], [4.510609, 3.891894, 35.021702], [4.510609, 3.891894, 42.864281], [4.874416, 5.301732, 21.813696], [4.874416, 5.301732, 29.656275], [4.874416, 5.301732, 37.498854], [4.874416, 5.301732, 45.341433], [3.509474, 2.490732, 29.656275], [3.509474, 2.490732, 37.498854], [3.509474, 2.490732, 45.341433], [5.597445, -0.0, 23.774341], [5.597445, -0.0, 31.61692], [5.597445, -0.0, 39.459499], [2.786445, 2.811, 23.774341], [2.786445, 2.811, 31.61692], [2.786445, 2.811, 39.459499], [2.811, 2.811, 0.0], [5.597445, -0.0, 27.69563], [5.597445, -0.0, 35.538209], [5.597445, -0.0, 43.380788], [2.786445, 2.811, 27.69563], [2.786445, 2.811, 35.538209], [2.786445, 2.811, 43.380788], [2.863258, 5.309737, 25.734986], [2.863258, 5.309737, 33.577565], [2.863258, 5.309737, 41.420144], [5.520632, 2.498737, 25.734986], [5.520632, 2.498737, 33.577565], [5.520632, 2.498737, 41.420144], [2.709632, 0.312263, 21.813696], [2.709632, 0.312263, 29.656275], [2.709632, 0.312263, 37.498854], [2.709632, 0.312263, 45.341433], [0.052258, 3.123263, 29.656275], [0.052258, 3.123263, 37.498854], [0.052258, 3.123263, 45.341433]]}, "structure_after_relaxing_A": {"symbols": ["O", "O", "O", "O", "O", "O", "O", "O", "O", "O", "O", "O", "O", "O", "O", "O", "O", "O", "O", "O", "O", "O", "O", "O", "O", "O", "O", "O", "O", "O", "O", "O", "O", "Hf", "Hf", "Hf", "Ge", "Ge", "Ge", "Ge", "Ge", "Hf", "Hf", "Hf", "Pb", "Pb", "Pb", "Pb", "Pb", "Pb", "Pb", "Pb", "Pb", "Pb", "Pb", "O", "O", "O", "O", "O", "O", "O", "O", "O", "O", "O", "O", "O", "O", "O", "O", "O", "O", "O", "O", "O", "O", "O", "O", "O", "O", "O", "O", "O", "O", "O", "O", "O", "O", "O", "O", "O", "O", "O", "Sc", "Sc", "Sc", "Sc", "Sc", "Sc", "Sc", "Sc", "Sc", "Sc", "Sc", "Sc", "Sc", "Y", "Y", "Y", "Y", "Y", "Y", "Y", "Y", "Y", "Y", "Y", "Y", "Y"], "cell": [[5.622, 0.0, 0.0], [0.0, 5.622, 0.0], [-0.024555, 0.0, 47.302077]], "positions": [[1.115735, 1.625766, 46.710886], [1.456546, 1.465529, 7.826549], [1.453922, 1.450633, 15.718441], [4.144495, 1.462436, 8.037863], [4.14199, 1.475524, 15.998468], [1.625233, 4.474216, 46.711968], [1.459648, 4.159564, 7.826642], [1.429727, 4.148873, 15.71835], [4.147596, 4.156471, 8.037957], [4.137105, 4.154294, 15.991648], [0.182518, -0.035873, 2.048059], [0.130656, 6.8e-05, 10.001051], [0.215182, 0.035626, 17.958727], [2.578433, 2.703246, 1.962923], [2.658022, 2.811068, 9.829581], [2.578322, 2.790031, 17.744174], [1.344583, 1.320033, 4.1451], [1.32903, 1.348564, 12.00399], [1.246033, 1.455075, 20.111288], [4.239528, 1.291987, 3.866043], [4.263082, 1.345471, 11.792676], [4.119628, 1.290888, 19.560971], [1.326763, 4.255095, 4.120358], [1.332132, 4.276529, 12.004083], [1.487036, 4.516762, 20.170896], [4.311831, 4.228642, 3.860234], [4.266183, 4.273436, 11.792769], [4.343849, 4.220753, 19.605757], [5.450709, 5.587698, 5.87594], [5.464558, 5.621932, 13.795708], [2.949838, 2.771714, 6.056212], [2.937192, 2.810932, 13.967177], [3.143762, 2.586285, 21.765405], [-0.042372, 0.027478, -0.04803], [5.613071, 0.0, 7.932253], [5.612585, -0.004499, 15.872342], [2.802071, 2.811, 7.932253], [2.769111, 2.823428, 15.853758], [5.628185, 0.004481, 3.984489], [5.608607, 0.0, 11.898379], [5.546652, 0.056207, 19.867706], [2.799662, 2.841557, 3.994566], [2.797607, 2.811, 11.898379], [2.776647, 2.933278, 19.802269], [2.83419, 5.767004, 2.073686], [2.809995, 5.621665, 9.912479], [2.79034, 5.736377, 17.834277], [5.628683, 2.90433, 2.073468], [5.600682, 2.810665, 9.918153], [5.500453, 2.805468, 17.810486], [2.800179, 0.091474, 5.973924], [2.785218, 0.000335, 13.88428], [0.010588, 2.8711, 5.974091], [-0.005469, 2.811335, 13.878605], [5.611386, 2.879915, 21.839672], [1.170645, 1.657524, 23.398302], [1.062281, 1.730106, 31.100412], [1.062811, 1.731807, 38.931098], [3.965202, 1.125531, 24.208907], [3.873281, 1.080894, 32.133428], [3.87694, 1.0835, 39.949432], [3.801084, 0.964966, 0.100261], [1.884704, 4.660519, 23.359192], [1.699609, 4.541106, 31.100412], [1.698953, 4.540672, 38.927546], [4.528749, 3.923896, 24.310918], [4.510609, 3.891894, 32.133428], [4.510357, 3.896354, 39.9551], [4.677597, 3.782245, 0.111552], [0.70945, 0.291904, 25.742963], [0.698474, 0.320268, 33.577565], [0.716756, 0.327999, 41.377251], [2.070638, 3.148839, 25.747426], [2.063416, 3.131268, 33.577565], [2.05849, 3.139091, 41.37802], [1.078143, 1.718769, 28.206447], [1.062281, 1.730106, 36.054717], [1.074993, 1.72843, 43.844703], [3.900681, 1.098611, 27.122406], [3.873281, 1.080894, 35.021702], [3.891191, 1.086087, 42.816123], [1.690095, 4.522423, 28.244167], [1.699609, 4.541106, 36.054717], [1.717223, 4.550087, 43.835978], [4.525874, 3.885316, 27.181826], [4.510609, 3.891894, 35.021702], [4.526682, 3.896314, 42.830613], [5.045342, 5.692445, 21.691915], [4.8691, 5.303122, 29.65486], [4.874416, 5.301732, 37.498854], [4.933561, 5.348114, 45.269237], [3.51682, 2.484147, 29.653443], [3.509474, 2.490732, 37.498854], [3.486524, 2.523599, 45.238267], [5.677961, -0.0497, 23.776951], [5.597445, 0.0, 31.61692], [5.600168, 0.002081, 39.436323], [2.784897, 2.833081, 23.826214], [2.786445, 2.811, 31.61692], [2.787188, 2.813397, 39.438281], [2.872351, 2.859252, -0.101362], [5.605751, -0.012152, 27.694216], [5.597445, 0.0, 35.538209], [5.627441, 0.00211, 43.308545], [2.801218, 2.82263, 27.697733], [2.786445, 2.811, 35.538209], [2.782404, 2.816801, 43.31673], [2.893238, 5.336219, 25.663082], [2.863258, 5.309737, 33.577565], [2.874215, 5.310586, 41.38775], [5.531642, 2.469133, 25.74107], [5.520632, 2.498737, 33.577565], [5.522673, 2.498638, 41.38367], [2.732937, 0.337889, 21.807091], [2.703426, 0.311678, 29.661653], [2.709632, 0.312263, 37.498854], [2.723494, 0.340414, 45.288924], [0.062608, 3.123869, 29.64555], [0.052258, 3.123263, 37.498854], [0.040252, 3.125698, 45.282291]]}}, "run_times": ["r²SCAN relaxation of a strained layer in the DFT code, 4 runs (20 atoms): 41 to 79 s each on 16 vCPUs (AMD EPYC, Intel Xeon).", "r²SCAN bands and permittivity of a strained layer in the DFT code, 2 runs (20 atoms): 57 to 94 s each on 16 vCPUs (AMD EPYC).", "r²SCAN, HSE06, dielectric-dependent hybrid and spin–orbit levels of a strained layer in the DFT code, 2 runs (20 atoms): 92 to 138 s each on 16 vCPUs (AMD EPYC).", "r²SCAN relaxation of the superlattice (120 atoms): 268 s on 16 vCPUs (AMD EPYC)."]}